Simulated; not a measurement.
{"formula": "Mg4NiIrIn2", "space_group": "P-6m2", "property": "relaxed structure and formation energy", "method": {"name": "r²SCAN", "program": "dft", "known_error": "On alloys and other crystals with few anions or none in our tests, it missed measured formation enthalpies by 0.05 eV per atom and volumes by 1.5% on average. Its competing phases and elements may have used any of our builds. Put on one zero, their energies agreed within 0.13 meV per atom in nine of ten, but about one magnetic run in fifty ended in another state."}, "notes": ["A learned potential took the relaxation's first steps, and DFT finished it. No distortion of lower symmetry was looked for, except any that an order of spins or orbitals brings, so the crystal may be unstable against one.", "The values with spin–orbit coupling rest on a further run, with no atom moved. All the others leave it out.", "The hull is built from a list of measured and predicted phases of these elements, in the same method. Most of those were relaxed by a learned potential and then loosely by DFT, which in a few left the potential's cell as it was.", "In our tests the cohesive energies of 22 transition metals missed by 0.4 eV per atom on average, and a compound carries its elements' errors in proportion.", "The states at the Fermi level are averaged over about 0.1 eV.", "A label such as Mg1 counts that element's sites, in the structure's order.", "The formation energy is relative to hcp Mg, ferromagnetic fcc Ni, fcc Ir and tetragonal In.", "Our list of phases has no other structure of this formula, so none was compared."], "values": {"formation_energy_eV_per_atom": -0.267, "energy_above_hull_meV_per_atom": 18, "cohesive_energy_eV_per_atom": 3.19, "band_gap_eV": 0.0, "states_at_fermi_level_per_eV_per_atom": 0.53, "unenhanced_sommerfeld_coefficient_mJ_per_K2_per_mol_of_atoms": 1.26, "density_g_per_cm3": 6.35, "volume_Å3_per_atom": 18.89, "magnetic_order": "none", "formation_energy_with_spin_orbit_eV_per_atom": -0.263, "band_gap_with_spin_orbit_eV": 0.0, "states_at_fermi_level_with_spin_orbit_per_eV_per_atom": 0.55, "dimensions_of_bonding": 3, "is_polar": false, "nearest_neighbours_Å": {"Ir–In": 2.64, "Ni–In": 2.64, "Mg–Ir": 2.73, "Mg–Ni": 2.75}, "neighbours": {"Mg1": "1 Ni at 2.75 Å, 4 Mg (1 at 2.88 and 3 at 2.94 Å), 3 Ir at 3.00 Å and 3 In at 3.00 Å", "Mg2": "1 Ir at 2.73 Å, 4 Mg (1 at 2.91 and 3 at 2.94 Å), 3 Ni at 3.01 Å and 3 In at 3.01 Å", "Ni": "3 In at 2.64 Å and 8 Mg (2 at 2.75 and 6 at 3.01 Å)", "Ir": "3 In at 2.64 Å and 8 Mg (2 at 2.73 and 6 at 3.00 Å)", "In1": "3 Ni at 2.64 Å and 6 Mg at 3.01 Å", "In2": "3 Ir at 2.64 Å and 6 Mg at 3.00 Å"}, "lowest_mixture_of_other_formulas": [{"formula": "MgNiIn", "space_group": "Fddd", "share_of_atoms": 0.375, "formation_energy_eV_per_atom": -0.218, "structure_is_from": "Alexandria"}, {"formula": "Mg2IrIn", "space_group": "P6_3/mmc", "share_of_atoms": 0.3, "formation_energy_eV_per_atom": -0.379, "structure_is_from": "OQMD"}, {"formula": "Mg6IrIn2", "space_group": "P-62m", "share_of_atoms": 0.225, "formation_energy_eV_per_atom": -0.241, "structure_is_by_analogy": true}, {"formula": "Mg3Ir", "space_group": "P6_3cm", "share_of_atoms": 0.1, "formation_energy_eV_per_atom": -0.35, "structure_is_from": "the Materials Project"}], "energy_above_that_mixture_meV_per_atom": 18}, "structure": {"cell": {"a": 4.565, "c": 8.376}, "sites": [["Mg", "2g", 0, 0, 0.3284], ["Mg", "2h", "1/3", "2/3", 0.1739], ["Ni", "1a", 0, 0, 0], ["Ir", "1d", "1/3", "2/3", 0.5], ["In", "1e", "2/3", "1/3", 0], ["In", "1f", "2/3", "1/3", 0.5]], "relaxed_in": "r²SCAN", "before_relaxation": {"source": "a calculated one from the Open Quantum Materials Database", "space_group": "P-6m2", "cell": {"a": 4.611, "c": 8.369}, "sites": [["Mg", "2g", 0, 0, 0.3271], ["Mg", "2h", "1/3", "2/3", 0.1741], ["Ni", "1a", 0, 0, 0], ["Ir", "1d", "1/3", "2/3", 0.5], ["In", "1e", "2/3", "1/3", 0], ["In", "1f", "2/3", "1/3", 0.5]]}}, "notes_on_the_results": {"notes": ["No lower state came from starting with parallel or opposed spins."]}, "run_times": {"relaxation_and_ground_state": ["The learned potential PET-OMat, first guess at the structure, which DFT may not use (8 atoms): 9 s on 4 vCPUs (AMD EPYC).", "r²SCAN single point, 8 runs: from 10 s (8 atoms, 320 k-points, light settings) to 44 s (16 atoms, 192 k-points, spin-polarised, light settings) on 4 vCPUs (AMD EPYC), summing to 2.3 min.", "r²SCAN single point, 2 runs (16 atoms, spin-polarised, light settings): 22 s (160 k-points) and 25 s (256 k-points) on 16 vCPUs (AMD EPYC).", "r²SCAN relaxation (8 atoms, 320 k-points, 5 steps): 18 s on 4 vCPUs (AMD EPYC).", "r²SCAN relaxation (8 atoms, 726 k-points, 4 steps): 10 s on 16 vCPUs (AMD EPYC).", "r²SCAN single point with band energies (8 atoms, 405 k-points, bands at 147 k-points): 26 s on 4 vCPUs (AMD EPYC).", "r²SCAN single point with density of states (8 atoms, 196 k-points, 1,568-point k-mesh for the density of states): 20 s on 4 vCPUs (AMD EPYC).", "r²SCAN+SOC single point with density of states (8 atoms, 196 k-points, 1,568-point k-mesh for the density of states): 17 s on 16 vCPUs (AMD EPYC).", "Together these used 34 vCPU-minutes."]}}